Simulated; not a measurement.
{"formula": "AgAuGa2Se4", "space_group": "I-4", "property": "effective masses", "method": {"name": "r²SCAN+rVV10 without spin–orbit coupling or phonons, as the bare bands' conductivity masses, averaged over each edge's carriers at 300 K", "program": "The DFT code and BoltzTraP2 26.3.1"}, "notes": ["A carrier's mass is the harmonic mean over directions.", "The distance to the next band is the least at one k-point, among the states within 0.1 eV of the edge.", "A density-of-states mass gives the effective density of states at 300 K, and can lie under the conductivity mass where a band isn't parabolic.", "Spin–orbit coupling on its heavy atoms can change the masses markedly.", "The remaining notes are on the crystal's structure and ground state.", "r²SCAN+rVV10 puts Cu's and Ag's filled d levels too high, so such a compound's gap is typically 0.6 to 1.1 eV too narrow, and can close."], "caution": "Some of these results are doubtful; see the notes after them.", "structure": {"cell": {"a": 5.934, "c": 11.039}, "sites": [["Ag", "2a", 0, 0, 0], ["Au", "2c", 0, 0.5, 0.25], ["Ga", "2b", 0, 0, 0.5], ["Ga", "2d", 0, 0.5, 0.75], ["Se", "8g", 0.2223, 0.2484, 0.6258]], "relaxed_in": "r²SCAN+rVV10", "starting_structure": "a calculated one from the Open Quantum Materials Database"}, "values": {"electron_mass_mₑ": 0.059, "electron_masses_by_direction_mₑ": {"in the ab plane": 0.069, "along c": 0.046}, "electron_density_of_states_mass_mₑ": 0.053, "effective_density_of_conduction_states_at_300_K_per_cm3": 3.1e+17, "conduction_bottom_at": "Γ", "distance_to_the_next_conduction_band_eV": 2.16, "hole_mass_mₑ": 0.4, "hole_masses_by_direction_mₑ": {"in the ab plane": 0.72, "along c": 0.21}, "hole_density_of_states_mass_mₑ": 0.53, "effective_density_of_valence_states_at_300_K_per_cm3": 9.8e+18, "valence_top_at": "Γ", "distance_to_the_next_valence_band_eV": 0.2}, "ground_state": {"method": "r²SCAN+rVV10", "program": "dft", "energy_above_hull_meV_per_atom": 54, "magnetic_order": "none"}, "notes_on_the_results": {"notes": ["The gap of these bands, 0.25 eV, is well under HSE06's with spin–orbit coupling, 0.77, so a light band's mass is probably too light."], "on_the_method": {"known_error": "These bands' gap is far from HSE06's, which our tests don't cover, and a light band's mass can then be off by a factor of two or more."}}, "run_times": {"this_property": ["r²SCAN+rVV10 single point with band energies (8 atoms, 128 k-points, bands at 39 k-points): 21 s on 4 vCPUs (AMD EPYC).", "r²SCAN+rVV10 single point with band energies, 5 runs (8 atoms, 128 k-points): from 15 s (bands at 158 k-points) to 25 s (bands at 262 k-points) on 16 vCPUs (AMD EPYC), summing to 1.8 min.", "BoltzTraP2, band interpolation and Boltzmann transport (8 atoms, 4 bands, 698 irreducible k-points): 17 s on 4 vCPUs (Intel Xeon).", "Together these used 31 vCPU-minutes."]}}